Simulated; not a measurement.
{"reaction": "[Fe(CH₃N₅)(OH)(H₂O)₄]²⁺ + CH₂N₅⁻ ⇌ [Fe(CH₃N₅)₂(OH)₂(H₂O)₂]⁺ + H₂O", "what": "Binding of CH₂N₅⁻, to give Fe(III) with 2 × 5-aminotetrazolate, at a net charge of +1", "ligand": {"name": "5-aminotetrazolate", "as_a_neutral_molecule": "CH₃N₅", "SMILES_without_its_movable_protons,_and_with_its_donors_numbered": "Nc1[n-:1][n:2][n:3][n:4]1"}, "about": "An equilibrium in water at 25 °C and infinite dilution, of the sort that decides what wet etches, cleans and polishes dissolve and keep in solution. A complex here has one central atom, and is given in its lowest form found, with whatever number of bound waters that has. Ions and ligands are crossed to fill series, so many of these species would really precipitate, polymerise or react further, or form too slowly to be seen, and none of that is considered.", "series": ["Binding of CH₂N₅⁻, to give M(III) with 2 × 5-aminotetrazolate, at a net charge of +1", "Binding of L, with a charge of −1, to give Fe(III) with 2 × L, at a net charge of +1", "Binding of CH₂N₅⁻, to give Fe(III) with n × 5-aminotetrazolate, at a net charge of +3 − n"], "method": {"solvent": "There are two models of the water, both inside a continuum. The fuller one gives each solute 12 explicit outer waters, beyond any that are bound to its centre. The other has no outer waters. The continuum has no hydrogen bonds, and hydrates small or highly charged ions too weakly, so without outer waters a reaction that neutralises charge is often too favourable by many powers of ten.", "structures": "The learned potential OrbMol-v2, with a cheap continuum and corrections from DFT, searched the number of bound waters, the donors, the protons' places, the shape and the conformation. The lowest forms were then relaxed in B3LYP-D4 by PySCF, in C-PCM water with SMD's radii, with def2-SVP on H to F, def2-TZVP on heavier atoms (less the main groups' f functions), and diffuse functions on N, chalcogens and halogens. They were ranked by their free energy in ωB97M-V, the main method, less 8 kJ/mol for each bound water, which is our estimate of its gain from outer waters. The lowest was given outer waters, as were any close second and any likely form with one or two more bound waters, which may last only among outer ones. The lowest of those was then taken, by that method and the potential's vibrations, or by DFT's own where those were in doubt. It's used in every method. The model with no outer waters uses the form from which that cluster was begun, which needn't be its own lowest. Except under its clusters, a species is described below as it is with no outer waters.", "outer_waters": "The learned potential searched about 250 arrangements of the outer waters on that form, and B3LYP-D4 relaxed the whole of the likeliest cluster in which the solute keeps its protons and ligands. Its vibrations are from one-sided differences of DFT's forces, less the potential's estimate of their anharmonic error. A solute X has the chemical potential of X(H₂O)₁₂, less that of (H₂O)₁₂ at a twelfth of the liquid's concentration. One minimum so stands for the liquid's many arrangements. Bound waters may come off as it relaxes, which leaves more than 12 outer ones, and those further ones are subtracted at water's own chemical potential. The solute's conformation isn't searched again among the waters, so it may keep an inner hydrogen bond that they would really open. A free ligand, or an ion with only water's ligands, usually has the mean of two or three independent searches. Any CCSD(T) value with outer waters is ωB97M-V's, plus what CCSD(T) changes in the reaction without them, in which each proton is for this counted as H₃O⁺ less H₂O. There is none if a species has another form among the waters.", "free_energies": "All methods share the terms for nuclear motion: a rigid rotor with B3LYP-D4's unscaled harmonic vibrations, from differences of its forces, with Grimme's free-rotor entropy for modes under about 100 cm⁻¹. Small imaginary wavenumbers, which waters' nearly free turns often give, count as real. The terms include the spin's multiplicity and the symmetry number, which for a complex and its clusters is that of its donors on the nearest ideal polyhedron, halved if it's chiral and its ligand isn't. A linear complex has the whole molecule's, if that is larger. Other forms, conformers and orbital degeneracy aren't counted. Solutes are at 1 mol/L, and water is the pure liquid.", "stand_ins": "So it searched again, with a closed-shell element standing in for the centre, for the forms of [Fe(CH₃N₅)(OH)(H₂O)₄]²⁺, and for the forms of [Fe(CH₃N₅)₂(OH)₂(H₂O)₂]⁺. DFT relaxed both results with the real element, and the second was taken if it was clearly lower or a new form.", "energies": "Final energies are single points by PySCF, in the def2-TZVPD basis with density fitting, in SMD's continuum of water at 25 °C, with SMD18's radii for Br and I and at least 2 Å for each metal. Elements past Kr have def2's scalar-relativistic core potentials, and there is no other relativity, no spin–orbit coupling and no counterpoise correction. The second continuum is C-PCM, with 1.2 times the van der Waals radii (1.32 Å for H, and at least 2.4 Å for metals) and no surface tensions. The values in a vacuum are on the same structures. There most ions with two or more negative charges don't bind their last electrons, which only the basis holds in. Open shells are unrestricted. Several fillings of the centre's open shell were tried where its levels lie close.", "water": "With outer waters, a water molecule's chemical potential is the step from (H₂O)₁₂ to (H₂O)₁₃, by the means of about 16 searches of each. Without them, it's that of one molecule in the continuum, at 55.34 mol/L.", "properties": "Charges, spins and Wiberg's bond orders are of ωB97M-V's orbitals in SMD, in intrinsic atomic orbitals that are built on the free atoms' Hartree–Fock orbitals. The frontier levels are that calculation's too, where the lowest empty one is often a diffuse state, and the dipole is about the centre of mass.", "tests": "Of 464 species that were searched again with twice the starts, 13 came out over 14 kJ/mol lower with outer waters, which is 2.5 powers of ten in a constant, and 13 as much higher. The largest fall was 25 kJ/mol. Of 925 searches of outer waters on ions that had several, 1 ended over 25 kJ/mol above their middle one, or the lower of two. Such a stray is left out, but wouldn't be noticed in a complex with a ligand, which nearly always has only one. In 189 reactions with no outer waters, ωB97M-V/def2-QZVPPD was 2.9 kJ/mol from the main method on average (4.2% of their free energies' mean size). In 189 reactions with no outer waters, ωB97M-V by Psi4 was 0.9 kJ/mol from the main method on average (1.3% of their free energies' mean size).", "runs": "The runs below include those on rival forms, whose warnings needn't apply to the forms that are used."}, "free_energy's_parts_kJ_per_mol": {"ωB97M-V energy in a vacuum": -887.3, "ωB97M-V SMD solvation": 809.2, "B3LYP-D4 nuclear motion, with spin and symmetry": 28.9, "total with no outer waters": -49.3, "ωB97M-V change to the model with outer waters": 34.7, "total with 12 outer waters": -14.6}, "species": [{"species": "[Fe(CH₃N₅)(OH)(H₂O)₄]²⁺", "spin": "sextet", "spins_tried": ["sextet"], "ωB97M-V_⟨S²⟩": 8.757, "coordination_number": 6, "shape": "octahedral", "opposite_each_other": ["H₂O and H₂O", "H₂O and OH", "H₂O and ring N (like atom 1) of CH₃N₅"], "bonds_to_the_centre": [{"donor": "ring N (like atom 1) of CH₃N₅", "B3LYP-D4_lengths_Å": [2.098], "ωB97M-V_bond_orders": [0.28]}, {"donor": "OH", "B3LYP-D4_lengths_Å": [1.839], "ωB97M-V_bond_orders": [0.67]}, {"donor": "H₂O", "B3LYP-D4_lengths_Å": [2.099, 2.099, 2.121, 2.152], "ωB97M-V_bond_orders": [0.22, 0.22, 0.2, 0.17]}], "ωB97M-V_charges_e": {"Fe": 1.9, "CH₃N₅": 0.18, "H₂O, on average": 0.11, "OH": -0.53}, "ωB97M-V_spin_on_the_centre": 4.31, "the_ligands'_movable_protons_are_on": {"ring N (like atom 1)": 1}, "most_positive_proton": {"on": "O", "ωB97M-V_charge_e": 0.447, "B3LYP-D4_bond_length_Å": 0.972}, "ωB97M-V_levels_eV": {"highest filled": -9.831, "lowest empty": -1.613}, "ωB97M-V_dipole_D": 9.8, "ωB97M-V_SMD_solvation_energy_kJ_per_mol": -879.9, "B3LYP-D4_zero_point_energy_kJ_per_mol": 465.1, "symmetry_number": 1, "searched": {"relaxations by the learned potential": 880, "constitutions ranked by DFT": 113, "forms that DFT began to relax": 19}, "its_clusters_with_outer_waters": [{"hydrogen_bonds_given_to_the_outer_waters": 9, "hydrogen_bonds_taken_from_them": 3, "ωB97M-V_charge_on_them_e": 0.58, "B3LYP-D4_bonds_to_the_centre_Å": {"ring N (like atom 1) of CH₃N₅": [2.145], "OH": [1.884], "H₂O": [2.057, 2.081, 2.098, 2.112]}, "ωB97M-V_chemical_potential_less_that_with_no_outer_waters_kJ_per_mol": -44.0}]}, {"species": "CH₂N₅⁻", "spin": "singlet", "most_positive_proton": {"on": "N", "ωB97M-V_charge_e": 0.323, "B3LYP-D4_bond_length_Å": 1.018}, "ωB97M-V_most_negative_donor's_charge_e": -0.46, "ωB97M-V_levels_eV": {"highest filled": -8.246, "lowest empty": 1.527}, "ωB97M-V_dipole_D": 6.86, "ωB97M-V_SMD_solvation_energy_kJ_per_mol": -283.6, "B3LYP-D4_zero_point_energy_kJ_per_mol": 131.9, "symmetry_number": 1, "searched": {"relaxations by the learned potential": 176, "constitutions ranked by DFT": 1, "forms that DFT began to relax": 3}, "its_clusters_with_outer_waters": [{"hydrogen_bonds_given_to_the_outer_waters": 1, "hydrogen_bonds_taken_from_them": 5, "ωB97M-V_charge_on_them_e": -0.41, "ωB97M-V_chemical_potential_less_that_with_no_outer_waters_kJ_per_mol": 4.0}, {"hydrogen_bonds_given_to_the_outer_waters": 1, "hydrogen_bonds_taken_from_them": 6, "ωB97M-V_charge_on_them_e": -0.39, "ωB97M-V_chemical_potential_less_that_with_no_outer_waters_kJ_per_mol": 0.6}, {"hydrogen_bonds_given_to_the_outer_waters": 2, "hydrogen_bonds_taken_from_them": 6, "ωB97M-V_charge_on_them_e": -0.38, "ωB97M-V_chemical_potential_less_that_with_no_outer_waters_kJ_per_mol": 3.7}]}, {"species": "[Fe(CH₃N₅)₂(OH)₂(H₂O)₂]⁺", "spin": "sextet", "spins_tried": ["sextet"], "ωB97M-V_⟨S²⟩": 8.757, "coordination_number": 6, "shape": "distorted octahedral", "opposite_each_other": ["H₂O and OH", "H₂O and ring N (like atom 1) of CH₃N₅", "OH and ring N (like atom 1) of CH₃N₅"], "bonds_to_the_centre": [{"donor": "ring N (like atom 1) of CH₃N₅", "B3LYP-D4_lengths_Å": [2.149, 2.21], "ωB97M-V_bond_orders": [0.24, 0.18]}, {"donor": "OH", "B3LYP-D4_lengths_Å": [1.876, 1.905], "ωB97M-V_bond_orders": [0.57, 0.5]}, {"donor": "H₂O", "B3LYP-D4_lengths_Å": [2.186, 2.223], "ωB97M-V_bond_orders": [0.17, 0.14]}], "ωB97M-V_charges_e": {"Fe": 1.85, "CH₃N₅, on average": 0.12, "OH, on average": -0.61, "H₂O, on average": 0.07}, "ωB97M-V_spin_on_the_centre": 4.27, "the_ligands'_movable_protons_are_on": {"ring N (like atom 1)": 2}, "most_positive_proton": {"on": "O", "ωB97M-V_charge_e": 0.435, "B3LYP-D4_bond_length_Å": 0.972}, "ωB97M-V_levels_eV": {"highest filled": -9.485, "lowest empty": -0.742}, "ωB97M-V_dipole_D": 15.97, "ωB97M-V_SMD_solvation_energy_kJ_per_mol": -323.5, "B3LYP-D4_zero_point_energy_kJ_per_mol": 541.7, "symmetry_number": 0.5, "searched": {"relaxations by the learned potential": 1232, "constitutions ranked by DFT": 128, "forms that DFT began to relax": 23}, "other_forms": [{"form": "[Fe(CH₂N₅)(CH₃N₅)(OH)(H₂O)₃]⁺", "spin": "sextet", "shape": "octahedral", "donors": {"ring N (like atom 1) of CH₂N₅": 1, "ring N (like atom 1) of CH₃N₅": 1, "H₂O": 3, "OH": 1}, "the_ligands'_movable_protons_are_on": {"ring N (like atom 1)": 1}}, {"form": "[Fe(CH₃N₅)₂(OH)₂(H₂O)]⁺", "spin": "sextet", "shape": "trigonal bipyramidal", "donors": {"ring N (like atom 1) of CH₃N₅": 2, "OH": 2, "H₂O": 1}, "the_ligands'_movable_protons_are_on": {"ring N (like atom 1)": 2}}], "B3LYP-D4_harmonic_wavenumbers_cm⁻¹": "19 34 65 68 75 104 123 134 142 155 159 171 183 188 194 202 210 222 231 254 262 274 293 312 322 330 362 431 436 443 501 547 585 603 605 609 624 630 645 675 702 711 733 757 762 768 769 1048 1049 1070 1074 1079 1085 1124 1131 1191 1196 1348 1351 1460 1462 1485 1490 1538 1548 1577 1612 1695 1700 3363 3378 3572 3580 3580 3641 3646 3708 3743 3790 3797 3820", "B3LYP-D4_atoms_Å": "Fe 0.000 0.000 0.000; N 2.152 -1.743 2.362; C 1.039 -1.197 2.843; N 0.123 -0.500 2.149; N -0.820 -0.102 3.030; N -0.553 -0.509 4.208; N 0.605 -1.201 4.124; H 2.272 -1.713 1.343; H 2.732 -2.335 2.947; N -0.018 -3.542 -0.102; C -1.197 -2.933 -0.203; N -1.416 -1.607 -0.176; N -2.750 -1.418 -0.279; N -3.360 -2.534 -0.367; N -2.416 -3.502 -0.323; H 0.057 -4.541 -0.265; H 0.808 -2.935 -0.162; O -0.289 0.799 -1.673; O 1.499 -1.140 -0.289; O 1.092 1.762 0.694; O -1.779 1.116 0.729; H 1.947 -1.039 -1.143; H 1.434 2.299 -0.039; H -1.840 0.953 1.694; H 0.292 0.497 -2.388; H 1.029 -1.629 4.948; H -2.666 -4.490 -0.379; H 1.857 1.582 1.266; H -2.576 0.697 0.356", "forms_compared_with_outer_waters": {"about": "Each is from its own search, and as DFT left it. Their free energies are by ωB97M-V and the learned potential's vibrations, and are unsure by about 10 kJ/mol. ", "forms": [{"form": "[Fe(CH₃N₅)₂(OH)₂(H₂O)₂]⁺", "spin": "sextet", "shape": "octahedral", "donors": {"ring N (like atom 1) of CH₃N₅": 2, "OH": 2, "H₂O": 2}, "the_ligands'_movable_protons_are_on": {"ring N (like atom 1)": 2}, "free_energy_kJ_per_mol": 0}, {"form": "[Fe(CH₂N₅)(CH₃N₅)(OH)(H₂O)₃]⁺", "spin": "sextet", "shape": "octahedral", "donors": {"ring N (like atom 1) of CH₂N₅": 1, "ring N (like atom 1) of CH₃N₅": 1, "H₂O": 3, "OH": 1}, "the_ligands'_movable_protons_are_on": {"ring N (like atom 1)": 1}, "free_energy_kJ_per_mol": 3}]}, "its_clusters_with_outer_waters": [{"hydrogen_bonds_given_to_the_outer_waters": 8, "hydrogen_bonds_taken_from_them": 6, "ωB97M-V_charge_on_them_e": 0.17, "B3LYP-D4_bonds_to_the_centre_Å": {"ring N (like atom 1) of CH₃N₅": [2.175, 2.237], "OH": [1.912, 1.928], "H₂O": [2.093, 2.165]}, "ωB97M-V_chemical_potential_less_that_with_no_outer_waters_kJ_per_mol": -15.7}], "the_first_cluster's_B3LYP-D4_atoms_Å": "Fe 0.000 0.000 0.000; N 2.887 -0.895 1.888; C 1.704 -1.197 2.459; N 0.493 -0.819 2.023; N -0.398 -1.277 2.931; N 0.195 -1.895 3.881; N 1.512 -1.863 3.613; H 2.803 -0.668 0.880; H 3.690 -1.450 2.177; N 1.427 -2.877 -1.446; C 0.198 -3.025 -0.951; N -0.566 -2.062 -0.400; N -1.736 -2.646 -0.060; N -1.734 -3.885 -0.370; N -0.538 -4.155 -0.929; H 1.966 -3.695 -1.711; H 1.881 -1.973 -1.247; O -0.640 0.728 -1.667; O 1.805 -0.300 -0.555; O 0.519 1.922 0.852; O -1.927 0.407 0.706; H 2.076 0.324 -1.260; H 0.757 2.577 0.147; H -2.281 0.177 1.588; H 0.097 0.922 -2.275; H 2.218 -2.304 4.255; H -0.294 -5.117 -1.267; H 1.283 1.928 1.487; H -2.712 0.427 0.097; O -2.588 -0.609 -2.896; H -2.431 -1.558 -2.776; H -1.804 -0.159 -2.469; O 0.913 3.692 -1.190; H -0.066 3.715 -1.355; H 1.190 4.605 -1.027; O -4.113 0.303 -0.854; H -3.687 -0.037 -1.684; H -4.532 1.144 -1.089; O -3.133 -0.494 3.101; H -2.237 -0.894 3.165; H -3.631 -1.056 2.456; O -3.731 2.212 2.936; H -3.512 1.259 3.060; H -3.826 2.569 3.832; O 3.307 -3.020 5.324; H 3.824 -3.737 4.922; H 3.970 -2.401 5.668; O -1.759 3.209 -1.384; H -1.925 3.315 -0.421; H -1.454 2.271 -1.481; O -1.782 3.523 1.427; H -1.002 2.932 1.415; H -2.457 3.044 1.962; O 2.666 1.996 2.495; H 2.983 1.072 2.443; H 2.438 2.129 3.428; O -4.275 -1.855 0.992; H -3.389 -2.128 0.661; H -4.488 -1.096 0.413; O 0.035 -6.700 -1.792; H 0.808 -7.100 -1.362; H 0.224 -6.760 -2.742; O 1.980 1.611 -2.630; H 1.728 2.468 -2.216; H 2.567 1.829 -3.369"}], "run_times": ["a search by a learned potential (OrbMol-v2, with a cheap continuum), with single points by B3LYP-D4 in C-PCM water in PySCF, 2 runs (24 to 29 atoms): 1,594 to 2,129 s each on 16 vCPUs (AMD EPYC).", "relaxation of the likeliest forms by B3LYP-D4 in C-PCM water, in PySCF, 6 runs (24 to 29 atoms): 462 to 1,759 s each on 16 vCPUs (AMD EPYC, Intel Xeon).", "a search by a learned potential (OrbMol-v2, with a cheap continuum), with single points and forces by B3LYP-D4 in C-PCM water in PySCF, 4 runs (27 to 32 atoms): 1,176 to 2,439 s each on 16 vCPUs (AMD EPYC, Intel Xeon).", "a search by a learned potential (OrbMol-v2, with a cheap continuum and a closed-shell stand-in for the centre), with single points and forces by B3LYP-D4 in C-PCM water in PySCF, 2 runs (24 to 29 atoms): 885 to 2,397 s each on 16 vCPUs (AMD EPYC, Intel Xeon).", "a search by a learned potential (OrbMol-v2, with a cheap continuum), with single points by B3LYP-D4 in C-PCM water in PySCF, 2 runs (3 to 8 atoms): 18 to 96 s each on 8 vCPUs (AMD EPYC).", "relaxation of the likeliest forms by B3LYP-D4 in C-PCM water, in PySCF, 2 runs (3 to 8 atoms): 17 to 67 s each on 4 vCPUs (AMD EPYC).", "vibrations by B3LYP-D4 in C-PCM water, in PySCF, 2 runs (3 to 8 atoms): 5 to 66 s each on 4 vCPUs (AMD EPYC).", "def2-TZVPD single points in PySCF, in four functionals in SMD water, and in ωB97M-V also in C-PCM and a vacuum, 5 runs (3 to 24 atoms): 11 to 3,895 s each on 4 vCPUs (AMD EPYC, Intel Xeon).", "vibrations by B3LYP-D4 in C-PCM water, in PySCF (24 atoms): 1,002 s on 16 vCPUs (AMD EPYC).", "a search of outer waters by a learned potential (OrbMol-v2, with a cheap continuum), 6 runs (44 to 65 atoms): 732 to 3,326 s each on 32 vCPUs (AMD EPYC, Intel Xeon).", "relaxation with outer waters by B3LYP-D4 in C-PCM water, in PySCF, 3 runs (60 to 65 atoms): 1,047 to 2,142 s each on 32 vCPUs (AMD EPYC, Intel Xeon).", "vibrations with outer waters by B3LYP-D4 in C-PCM water, in PySCF, 15 runs (44 to 65 atoms): 1,327 to 3,445 s each on 32 vCPUs (AMD EPYC, Intel Xeon).", "def2-TZVPD single points in PySCF, in three functionals in SMD water (60 atoms): 1,581 s on 32 vCPUs (AMD EPYC).", "relaxation with outer waters by B3LYP-D4 in C-PCM water, in PySCF, 3 runs (44 atoms): 413 to 615 s each on 16 vCPUs (AMD EPYC, Intel Xeon).", "def2-TZVPD single points in PySCF, in three functionals in SMD water, 3 runs (44 atoms): 691 to 751 s each on 16 vCPUs (Intel Xeon).", "def2-TZVPD single points in PySCF, in four functionals in SMD water, and in ωB97M-V also in C-PCM and a vacuum, 8 runs (26 to 29 atoms): 1,134 to 2,623 s each on 8 vCPUs (AMD EPYC, Intel Xeon).", "vibrations by B3LYP-D4 in C-PCM water, in PySCF, 3 runs (26 to 29 atoms): 1,121 to 1,317 s each on 32 vCPUs (AMD EPYC).", "def2-TZVPD single points in PySCF, in three functionals in SMD water, 2 runs (65 atoms): 1,423 to 1,565 s each on 60 vCPUs (AMD EPYC)."]}